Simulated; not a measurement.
{"film": "silicon-rich hydrogenated amorphous silicon nitride (SiN:H) with 13% H", "gas": "Ar", "method": "Plane-wave PAW DFT in VASP 6.6.1, at Γ, in fixed periodic cells with one neutral molecule or atom of the gas. The learned potential PET-MAD-S 1.6, with D3, proposed the sites and paths, and chose the optimiser's steps. Any structure here was then relaxed on r²SCAN+rVV10's own forces, with a cutoff of 400 eV and VASP's standard PAW datasets for most non-metals. Those settings also gave the vibrations, and leave multiple bonds such as N₂'s about 1% too long. Energies are single points at those structures, with more accurate datasets and a cutoff of 600 eV, in r²SCAN+rVV10, rev-vdW-DF2, PBE0-D3(BJ) and r²SCAN. The last lacks long-range dispersion, and any of them may prefer another site or path than the first's. Spin is assumed to be absent. Energies have no zero-point or thermal term, unless they say so.", "cells": "The film is modelled by 5 periodic cells, with no surface, which were chosen from 12 for a low energy and a wide gap. Each was built from chosen groups, with no dangling bond, by Wooten, Winer and Weaire's bond switching on our own rough springs, at a chosen 2.6 g/cm³, so its chemistry is assumed, and a deposited film has more defects. The learned potential PET-MAD-S 1.6 then relaxed each, with or without a brief anneal, and kept whichever of 50 or more local disturbances lowered it, and r²SCAN+rVV10 relaxed it to zero stress. This case tried 5 of them, with their atoms relaxed again in VASP.", "check_against_measurements": "This case has no verdict of its own. r²SCAN+rVV10's medians, with zero-point energy, were compared with measurements by marks that were set beforehand. For He, Ne, H₂, O₂, Ar and N₂ in plain, melt-quenched amorphous SiO₂ they're 0.07 eV from silica glass's heats of solution on average, and five bind too strongly. That passes the mark of 0.1 eV, but is 64% of their mean size, so it shows little more than that they're small. SiO₂ of ordinary density that was built by bond switching does the same.", "known_errors": "These are in r²SCAN+rVV10, with percentages of the values' mean size. A case's cells scatter by 0.12 eV (33%) on average, as a standard deviation, so a median of five is itself rough. In cells of 22 films, nearly all of light elements, eight k-points, relaxing at the final settings, or single points in a second code (our DFT code) each moved the value by at most 0.006 eV (under 2%) on average, as did eight copies of the cell with one molecule, in the learned potential. A harder search from another seed found a site more than 0.05 eV lower in 1 of 30 cells, by 0.38 eV (57% of that one).", "film_alone": {"atoms_in_a_cell": {"Si": 52, "N": 56, "H": 16}, "density_g_per_cm3": 2.62, "median_gap_at_Γ_eV": {"r²SCAN+rVV10": 2.65, "rev-vdW-DF2": 2.35, "PBE0-D3(BJ)": 4.08, "r²SCAN": 2.67}}, "definitions": "A cell's energy of solution is that of moving one molecule or atom from the vacuum to the lowest site found in that cell, and is negative where it binds. The gas has to stay whole, with no new covalent bond, though it may bind to a metal's ion, and H₂O, NH₃, HF and H₂ to any cation. The potential relaxed it from dozens of starts in each cell, and r²SCAN+rVV10 from the lowest few of those. A real film also has rare sites that cells so small lack, which could hold the first of a gas more tightly. The gas's vibrations are harmonic, with the film held. One whose force constant is negative or under 0.05 eV/Å² is listed as soft, and is raised to that wherever it's used. The film's strain energy is that of its atoms as they stand, with the gas taken away, minus the relaxed film's. Two of the film's atoms count as bonded up to 0.33 Å beyond their covalent radii's sum, but not a metal to a metal, Si or Ge, nor two cations that only share an edge. A bond is listed as broken or made only if their distance also changes by more than 0.5 Å.", "cells_with_a_value": 5, "median_energy_of_solution_eV": {"r²SCAN+rVV10": -0.03, "rev-vdW-DF2": 0.04, "PBE0-D3(BJ)": -0.02, "r²SCAN": 0.25}, "methods_with_dispersion_agree": {"on_the_sign": false, "spread_eV": 0.07}, "r²SCAN+rVV10's_median_with_the_gas's_zero-point_energy_eV": -0.01, "by_cell": {"cell 1": {"energy_above_the_free_gas_eV": {"r²SCAN+rVV10": -0.2, "rev-vdW-DF2": -0.15, "PBE0-D3(BJ)": -0.19, "r²SCAN": 0.06}, "r²SCAN+rVV10": {"zero-point_energy_above_the_free_gas's_eV": 0.02, "gas's_wavenumbers_per_cm": [70, 80, 120], "nearest_contacts_Å": "Ar···H 2.66, Ar···H 2.86, Ar···H 2.88, Ar···H 3.09, Ar···N 3.21, Ar···N 3.23", "gas's_Bader_charge": -0.02, "from_its_centre_to_the_untouched_film's_nearest_atom_Å": 2.57, "film's_largest_move_Å": "H 0.10", "film's_strain_energy_eV": 0.01, "film's_bonds_changed": "none", "film's_atoms_within_4_Å_of_that_centre": "H -0.99 1.48 -1.97; H -1.80 -1.76 1.35; H -1.70 0.57 2.25; H 1.66 1.46 -2.16; N 2.03 2.48 0.25; N 0.72 -3.15 -0.11; H -0.85 0.13 -3.21; N -1.86 -2.66 -1.00; N 0.45 -2.20 2.69; Si 1.47 -2.90 1.46; Si 1.84 2.73 -1.44; Si -1.20 -2.22 -2.59; N 0.62 0.50 3.53; Si 3.36 1.34 0.51; N 2.87 -1.93 1.21; N 3.02 0.66 2.04; N 3.66 0.04 -0.72; Si -1.19 -2.66 2.36; Si -1.05 1.00 3.51; N -1.29 -0.73 -3.52; Si -1.11 2.93 -2.20; Si -0.90 -3.81 -0.16; N 0.47 -2.75 -2.84"}}, "cell 2": {"energy_above_the_free_gas_eV": {"r²SCAN+rVV10": 0.13, "rev-vdW-DF2": 0.21, "PBE0-D3(BJ)": 0.12, "r²SCAN": 0.41}, "r²SCAN+rVV10": {"zero-point_energy_above_the_free_gas's_eV": 0.02, "gas's_wavenumbers_per_cm": [90, 120, 160], "nearest_contacts_Å": "Ar···H 2.39, Ar···H 2.54, Ar···H 2.58, Ar···H 2.75, Ar···H 2.78, Ar···N 2.89", "gas's_Bader_charge": -0.03, "from_its_centre_to_the_untouched_film's_nearest_atom_Å": 2.22, "film's_largest_move_Å": "H 0.22", "film's_strain_energy_eV": 0.06, "film's_bonds_changed": "none", "film's_atoms_within_4_Å_of_that_centre": "H -0.43 0.70 2.24; H -0.50 2.02 -1.46; H 2.49 -0.12 -0.67; H 1.33 -1.91 1.45; H -1.07 -1.99 1.62; N -1.67 -1.64 -1.69; H 1.93 2.14 0.54; N 0.35 0.87 2.88; N 0.20 2.75 -1.45; N 1.29 2.77 1.03; N 0.41 -0.80 -3.41; Si -1.29 -0.90 -3.19; Si -3.48 0.92 0.11; Si 2.99 -0.44 -2.01; Si -3.27 -1.10 -1.19; Si 0.28 3.68 -0.03; N -3.20 0.55 1.81; N -2.78 2.47 -0.35; Si 1.01 2.45 2.66; Si -1.92 -3.06 1.06; N -1.97 0.68 -3.18; H 1.51 -3.57 -0.22"}}, "cell 3": {"energy_above_the_free_gas_eV": {"r²SCAN+rVV10": -0.09, "rev-vdW-DF2": -0.06, "PBE0-D3(BJ)": -0.09, "r²SCAN": 0.15}, "r²SCAN+rVV10": {"zero-point_energy_above_the_free_gas's_eV": 0.01, "gas's_wavenumbers_per_cm": [40, 50, 140], "nearest_contacts_Å": "Ar···H 2.58, Ar···H 2.64, Ar···H 2.96, Ar···H 3.09, Ar···H 3.23, Ar···N 3.25", "gas's_Bader_charge": -0.02, "from_its_centre_to_the_untouched_film's_nearest_atom_Å": 2.39, "film's_largest_move_Å": "H 0.20", "film's_strain_energy_eV": 0.04, "film's_bonds_changed": "none", "film's_atoms_within_4_Å_of_that_centre": "H -0.03 -1.72 1.91; H -1.02 1.03 -2.20; H 0.46 -2.07 -2.07; H -1.44 2.66 0.61; H -3.22 -0.21 0.09; N 0.35 2.99 -1.23; N 3.31 -0.06 0.67; Si -0.20 3.44 0.37; Si 1.25 -1.88 2.64; Si -0.68 2.44 -2.55; N 3.04 0.53 -2.00; Si 1.61 -2.92 -1.69; N 0.80 3.30 1.80; N 3.04 -2.03 -1.29; Si 3.46 -1.75 0.41; N 2.46 -2.59 1.55; Si 3.72 1.12 -0.54"}}, "cell 4": {"energy_above_the_free_gas_eV": {"r²SCAN+rVV10": 0.32, "rev-vdW-DF2": 0.41, "PBE0-D3(BJ)": 0.26, "r²SCAN": 0.58}, "r²SCAN+rVV10": {"zero-point_energy_above_the_free_gas's_eV": 0.02, "gas's_wavenumbers_per_cm": [80, 110, 160], "nearest_contacts_Å": "Ar···H 2.38, Ar···H 2.46, Ar···H 2.58, Ar···H 2.74, Ar···N 3.04, Ar···N 3.27", "gas's_Bader_charge": -0.03, "from_its_centre_to_the_untouched_film's_nearest_atom_Å": 2.11, "film's_largest_move_Å": "H 0.69", "film's_strain_energy_eV": 0.18, "film's_bonds_changed": "none", "film's_atoms_within_4_Å_of_that_centre": "H 0.85 -0.44 -2.18; H 0.76 2.16 0.92; H -1.07 -2.30 -0.46; H -2.69 0.39 0.34; N -0.27 -0.56 2.98; N -1.68 2.74 0.58; Si -2.64 1.45 1.38; N 1.54 -2.29 1.88; Si 1.71 -1.54 -2.60; Si 1.53 3.21 0.26; Si 0.91 0.60 3.42; H 0.51 1.94 2.99; Si -1.87 0.07 3.19; Si 2.92 -1.19 2.02; Si 0.26 -2.18 3.05; H -3.45 1.23 -1.02; N 3.05 -1.69 -1.54; Si 3.76 -0.56 -0.30; Si -2.20 -2.96 -1.12; N 2.52 0.14 2.99"}}, "cell 5": {"energy_above_the_free_gas_eV": {"r²SCAN+rVV10": -0.03, "rev-vdW-DF2": 0.04, "PBE0-D3(BJ)": -0.02, "r²SCAN": 0.25}, "r²SCAN+rVV10": {"zero-point_energy_above_the_free_gas's_eV": 0.02, "gas's_wavenumbers_per_cm": [80, 100, 160], "nearest_contacts_Å": "Ar···H 2.62, Ar···H 2.77, Ar···H 2.95, Ar···N 3.03, Ar···H 3.06, Ar···H 3.15", "gas's_Bader_charge": -0.03, "from_its_centre_to_the_untouched_film's_nearest_atom_Å": 2.47, "film's_largest_move_Å": "H 0.17", "film's_strain_energy_eV": 0.04, "film's_bonds_changed": "none", "film's_atoms_within_4_Å_of_that_centre": "H -0.32 -1.64 2.02; H -1.56 -0.23 -2.28; H 0.66 -1.99 -2.07; N 1.33 2.52 -1.02; H 1.81 -2.11 1.28; H 2.64 -1.23 -1.21; Si -1.18 -2.67 1.40; N 1.42 2.24 1.94; N -0.15 -3.31 0.08; Si 0.94 3.20 0.53; N 3.25 0.96 0.15; N -2.50 2.08 1.03; N -1.47 2.82 -1.24; Si 0.02 2.83 -2.09; Si -0.24 -3.10 -1.67; Si -3.15 -1.60 0.22; Si -2.58 -1.28 -2.07; Si -1.45 3.30 0.40; H -1.04 0.73 3.50; Si 2.91 1.38 1.88; N 0.11 1.71 -3.34; Si 2.93 1.95 -1.38; Si 3.76 -0.58 -0.48; Si 1.45 -3.47 0.85; H -1.95 -1.42 3.17"}}}, "run_times": ["r²SCAN+rVV10 relaxation and vibrations of the free gas, in VASP (1 atoms): 98 s on 16 vCPUs (Intel Xeon).", "single points in r²SCAN+rVV10, then rev-vdW-DF2, then r²SCAN, then PBE0-D3(BJ), in VASP, 16 runs (1 to 125 atoms): 177 to 1,856 s each on 16 vCPUs (AMD EPYC, Intel Xeon).", "r²SCAN+rVV10 relaxation of the film alone, in VASP, 10 runs (124 atoms): 188 to 804 s each on 16 vCPUs (AMD EPYC, Intel Xeon).", "the search for sites and paths with the learned potential PET-MAD-S 1.6, 5 runs (125 atoms): 1,774 to 6,944 s each on 16 vCPUs (AMD EPYC, Intel Xeon).", "r²SCAN+rVV10 relaxation of the gas at a site, in VASP, 12 runs (125 atoms): 109 to 846 s each on 16 vCPUs (AMD EPYC, Intel Xeon).", "r²SCAN+rVV10 search for the saddle at a top, in VASP, 13 runs (125 atoms): 324 to 3,187 s each on 16 vCPUs (AMD EPYC, Intel Xeon).", "r²SCAN+rVV10 relaxations from both sides of the highest top, in VASP, 5 runs (125 atoms): 1,061 to 3,969 s each on 16 vCPUs (AMD EPYC, Intel Xeon).", "single points in r²SCAN+rVV10, in VASP, 10 runs (124 atoms): 175 to 850 s each on 16 vCPUs (AMD EPYC, Intel Xeon).", "r²SCAN+rVV10 vibrations of the gas in the held film, in VASP, 10 runs (125 atoms): 349 to 815 s each on 16 vCPUs (AMD EPYC, Intel Xeon)."]}